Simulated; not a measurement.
{"formula": "YScO3", "space_group": "P6_3cm", "property": "point defect", "of": {"defect": "F on O's site", "site": ["O", "6c", 0.3588, 0, 0.4392]}, "method": {"name": "r²SCAN supercell at one k-point, searched from several starting structures in PBEsol, corrected for its size, and set against HSE06's band edges", "program": "VASP 6.6.1, with our DFT code for the band edges and the permittivity, and pydefect 0.10.1 for the correction"}, "notes": ["The remaining notes are on the crystal's structure and ground state.", "The gap in r²SCAN is typically 20 to 30% too narrow, by our tests."], "caution": "Some of these results are doubtful; see the notes after them.", "structure": {"cell": {"a": 6.168, "c": 12.178}, "sites": [["Y", "2a", 0, 0, 0], ["Y", "4b", "1/3", "2/3", 0.0382], ["Sc", "6c", 0.3337, 0, 0.2726], ["O", "2a", 0, 0, 0.2979], ["O", "4b", "1/3", "2/3", 0.2532], ["O", "6c", 0.3081, 0, 0.105], ["O", "6c", 0.3588, 0, 0.4392]], "relaxed_in": "r²SCAN", "starting_structure": "a calculated one from the Materials Project"}, "values": {"host_band_gap_eV": 4.88, "stable_charges": [1, 0], "further_charges_may_be_stable": true, "transition_levels": [{"charges": "+1/0", "above_valence_band_eV": null, "below_conduction_band_eV": null}], "formation_energy_with_fermi_level_at_valence_band_top_eV": {"+1": -4.35, "0": null}, "formation_energy_with_fermi_level_in_mid_gap_eV": -1.91, "growth_for_these_energies": {"favours_the_defect": "most", "chemical_potentials_from_elements_at_0_K_eV": {"F": -6.15, "O": -6.43}, "in_equilibrium_with": ["the phases into which the crystal would decompose, in its place", "elemental Sc", "solid Y₃ScO₆ (structure by analogy)", "solid YOF from the Materials Project"]}}, "ground_state": {"method": "r²SCAN", "program": "our DFT code", "energy_above_hull_meV_per_atom": 24, "magnetic_order": "none"}, "notes_on_the_results": {"notes": ["Charges from +1 to −1 were calculated, in a supercell of 90 atoms whose images lie 10.7 Å apart. There, at one mean-value k-point, away from Γ, VASP relaxed twelve defect structures with PBEsol, and then, with r²SCAN, the best at each charge that the defect held. A relaxation stops, often at its first step in the second functional, once it is predicted to gain under 4 meV more in the first or 8 meV in the second, and that gain is counted. One that runs out of steps may have up to 50 meV left. The size correction (after Kumagai and Oba) uses a static permittivity of 13.2 to 19.0 by axis. Of three sites it is on the one that is lowest at a charge of +1, by 0.90 and 1.05 eV in PBEsol. Its other charges were started only there, and on another site its levels may differ. Of the four sites that O has, only three were calculated.", "Aligned by the mean electrostatic potential, HSE06's valence-band top lies 0.72 eV below r²SCAN's, and its conduction-band bottom 0.50 eV above r²SCAN's, whose gap is 3.66 eV with the supercell's settings. Unless it is said below, a deep level stays put while those edges move, so its depth changes by that edge's shift.", "The level (+1/0) isn't settled: at a charge of 0, the search for a trapped electron found only one that has at most a quarter of its orbital on any one atom, and whose depth this method can't give. Such a carrier can still be a small polaron that one atom shares with its neighbours. By r²SCAN or r²SCAN+rVV10, with the self-interaction taken out, most that we examined had over two thirds of their orbital on seven atoms. It isn't known whether the defect can turn negative.", "At a charge of +1, it has 1 Sc at 2.18 Å and 3 Y at 2.44 to 2.46 Å, where O had 1 Sc at 2.03 Å and 3 Y at 2.32 Å.", "These energies put the crystal 24 meV per atom above its competing phases of other formulas, which is within the functional's error, so it is taken as level with them, which narrows the chemical potentials' range or fixes them.", "At a charge of −1 the extra electrons spread widely from each of the search's usual starting structures that settled in PBEsol, whose conduction band lies too low. So four distorted starting structures were relaxed again at a k-point where that band lies 0.42 eV higher. None gave a settled structure with those electrons localised in the gap. A DX centre isn't ruled out.", "These further numbers aren't settled. A state at a charge of 0 isn't counted, since a carrier might trap itself more deeply. If it is counted, then by r²SCAN's own states, at +1 and 0, (+1/0) lies 0.03 eV inside the conduction band. A carrier in a wide orbital is counted from its band edge there, and moves with it from r²SCAN to HSE06. The energy of an electron in a wide orbital depends on the cell. At its one k-point, the perfect crystal's lowest empty level lies 0.18 eV above the conduction-band bottom. At a charge of 0 the search for a trapped electron found one that is bound by 0.54 eV, but only 25% of it lies on its leading atom. The distortion that traps the electron costs 0.97 eV, so that its light would peak at 3.37 eV.", "These numbers aren't settled, and are only for information. With the Fermi level at the valence-band top, the formation energy came out at 0.46 eV or less at a charge of 0. A bound isn't a run's energy, but that of the next charge with a weakly bound carrier added.", "F₂ and O₂ are taken as no richer than at 1000 K and 1 bar, and all else is at 0 K. With the Fermi level less than 4.35 eV above the valence-band top its energy is below zero, so it would form until it had pushed the Fermi level back.", "Only the nearest neighbours are listed, so longer bonds may be left out. HSE06 often makes so wide a gap too narrow, by a few tenths of an eV or, in the widest, by over 2 eV, so levels may lie further from one edge or both than is given, and one just inside the true gap may be missed. The edges' error also passes into the formation energies of charged states, and of those with a shallow or localised carrier.", "The remaining notes are on the crystal's structure and ground state.", "Another structure of this formula, one from the Materials Project in space group Pnma, lies 9 meV per atom below the crystal."], "on_the_method": {"known_error": "Twenty donors' levels were 0.15 eV from measured ones on average, but the seven deeper than 0.1 eV were 0.4 off and the worst 1.4; formation energies were 0.5 eV off for Schottky and Frenkel pairs, nearly all in halides, and a like calculation of neutral oxygen vacancies was 0.8 eV off."}}, "run_times": {"this_property": ["Our DFT code, r²SCAN single point (30 atoms, 32 k-points): 16 s on 4 vCPUs (AMD EPYC).", "Our DFT code, HSE06 single point with band energies (30 atoms, 18 k-points, bands at 1 k-point): 80 s on 16 vCPUs (AMD EPYC).", "Our DFT code, r²SCAN single point with band energies (30 atoms, 75 k-points, bands at 4 k-points): 20 s on 4 vCPUs (AMD EPYC).", "Our DFT code, r²SCAN DFPT Γ-point phonons, permittivity and Born charges with their ground state (30 atoms, 32 k-points, further k-points of its own for the field's response): 98 s on 16 vCPUs (AMD EPYC).", "pydefect, finite-size charge corrections, 14 runs: 2 to 3 s each on 4 vCPUs (AMD EPYC), summing to 36 s.", "Its runs, timed or not, include those on the perfect crystal, and any on an element, but not those behind its hull of competing phases."]}}